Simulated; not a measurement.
{"step": "Ru(dmbd)(CO)3* → Ru(CO)3* + dmbd*", "covered_by": "CH3*, 10 in the cell, or 6.2 a nm²", "abbreviations": {"dmbd": "2,3-dimethylbutadiene, C6H10"}, "face": "RuAl(100)", "about": "Part of a network of reactions for the thermal atomic layer deposition of RuAl on itself. The slab was cut from the crystal at rev-vdW-DF2's lattice (a = 2.993 Å), and is 8.8 Å thick, with its lowest 57% of atoms held and Al outermost. In rev-vdW-DF2 it had the lowest surface energy of 8 endings of 5 low-index faces that aren't polar, each in its smallest cell, at chemical potentials midway between those of the film's equilibria with its two neighbouring solids. In rev-vdW-DF2's tests of this slab with Cl, CO and an adatom, a finer k-mesh than the energies' moved an energy of adsorption by up to 0.02 eV (0.9%), a wider cell (where the site was the same) by 0.02 eV (0.9%), and more held layers by 0.02 eV (1.2%), where the percentages are of those energies' mean size.", "method": "Plane-wave PAW DFT in our DFT code. rev-vdW-DF2 made the structures and vibrations, from starts that learned potentials proposed, and r²SCAN+rVV10, optB88-vdW and RPBE are single points on those structures. optB88-vdW is close kin to rev-vdW-DF2, so their agreement shows little. RPBE has no dispersion, so it binds large fragments too weakly, to the slab and to each other. A star marks what is adsorbed. Energies are electronic, with no zero-point energy unless they say so. PET-MAD ran with D3 dispersion. The slab is Al72Ru54, with its lowest 72 atoms held, in a cell of 1.61 nm² by 30 Å, with a dipole correction. Its k-mesh is 2×2 shifted for structures and 3×3 for energies, which are extrapolated from a Gaussian smearing of 0.2 eV. Each energy had a search for lower electronic states. rev-vdW-DF2's also tested for a magnet, and the other methods have spin only where it found one. In a bond or a structure the slab's atoms are marked (s) and the layer's (l), and z is from the slab's highest atom under the layer alone. Atoms count as bonded within 1.22 times the sum of their covalent radii plus 0.1 Å, and hollows of different stacking aren't told apart. Wavenumbers are with the slab held still, so by the reduced mass the stretch of a bond to one of its atoms is too low, by up to about half where that atom is much the lighter. The layer is held still too, so the stretch of a heavy atom's bond to one of its light atoms can be several times too low. The layer's copies are spectators, and whatever the equation names is added to them. Every structure has that same count, which stay whole on the slab but are arranged anew, and its energy is taken against the layer alone, as its own search arranged it, which needn't be the lowest way. What is added can squeeze the spectators into the rest of a small cell, which can cost more than on a wide face at this coverage. Only a metal atom that is added, bare or in a complex, may bond to spectators, and not if one of its ligands is their like. Any other bond to one counts as another species, and so as another step. Whether such a layer would form, or last at a process's temperature, isn't tested here. Each reactant and product is at its lowest found, in a cell of its own with the whole layer. But Ru(dmbd)(CO)3* was sought by landing the free molecule, so a lower form may lie behind a barrier. A path may pass through such a form, and the values still count from the given one.", "the_layer_alone_in_rev-vdW-DF2": {"copies_by_their_bonds": {"C to 1 Al": 10}}, "search": "The learned potential PET-MAD began 32 scans, tried tops in 48 further arrangements of the spectators, and refined the lowest. DFT tried 2 of its lowest paths, and a lower one may exist. Moves between sites, of the spectators too, are taken to be faster than the step.", "known_errors": ["Against 15 barriers of small molecules on Ru, Rh, Ir and NiAl, derived from measurements (three are those of functionals that match molecular beams, one of them RPBE), the mean absolute error was 0.41 eV (46% of the mean size) in rev-vdW-DF2, 0.50 (55%) in r²SCAN+rVV10, 0.35 (39%) in optB88-vdW and 0.16 (18%) in RPBE. On average rev-vdW-DF2 put the 7 from the gas 0.56 eV (77%) too low, the 5 splittings on the surface 0.29 eV (31%) too low and the 3 recombinations 0.28 eV (22%) too high. In rev-vdW-DF2, 29 differences between them of over 0.2 eV (0.87 on average) were 58% off, and 86% had the right sign. So rev-vdW-DF2 missed our pass mark (0.2 eV and 25%, with differences under 50% off and 85% right in sign). RPBE met it. Trends between faces are barely tested. No measured case had a halogen, a precursor or a large ligand, or was on Mo or a silicide.", "In all 26 whole reactions that were checked against tabulated enthalpies (of metal halides, carbonyls and RuO₄), all four methods put the way from the gaseous precursor to the film too far uphill, by a mean 1.6 to 1.9 eV a molecule (47% to 57% of the mean size). Their spread doesn't show this error, and how it's shared among the steps is unknown.", "That check is of clean faces. Among spectators only two values were checked, water's binding among O on Ru and CO's barrier to burning among O on Rh (with 0.44 of a layer, against the measured 0.5), and the mean absolute error was 0.18 eV (20% of the mean size) in rev-vdW-DF2, 0.33 (37%) in r²SCAN+rVV10, 0.18 (21%) in optB88-vdW and 0.27 (30%) in RPBE. These are too few for a pass.", "A lower arrangement may exist. A fragment that is no step's reactant has seldom had such a start.", "Of 161 random states and tops on covered faces, a search twice as long from another seed found one lower by over 0.1 eV for 29 (18%), by 1.12 eV at most, and only a higher one for 25. It found one for 1 of the 2 that had none.", "In 14 random cases with no spin in the narrower cells, VASP's r²SCAN+rVV10 gave the saddles' heights over their two ends within 0.008 eV of this program's on average (1.0% of their mean size), and 0.04 eV at worst."], "outcome": "The top is a saddle that was converged on DFT's forces, with a negative curvature along its mode. DFT relaxations from its two sides gave the structures before and after it. Those could stop at 0.05 eV/Å, so either may be a shelf and no true minimum. It's the highest point of a path of several stages, not all of which DFT followed.", "top_above_the_reactants_eV": {"covered": {"rev-vdW-DF2": 1.37, "r²SCAN+rVV10": 1.48, "optB88-vdW": 1.27, "RPBE": 2.43, "range": "1.16 eV, 71% of their mean size (0.21 eV without RPBE)"}, "clean": {"r²SCAN+rVV10": 0.56, "RPBE": 0.41}}, "top_above_the_free_molecule_eV": {"covered": {"rev-vdW-DF2": 0.73, "r²SCAN+rVV10": 0.63, "optB88-vdW": 0.4, "RPBE": 2.96, "range": "2.56 eV, 217% of their mean size (0.33 eV without RPBE)", "signs": "agree"}, "clean": {"r²SCAN+rVV10": -0.82, "optB88-vdW": -1.06, "RPBE": 0.55}}, "rates": {"about": "By transition-state theory, at kT/h over the highest in free energy of the top and the two sides, with no tunnelling, diffusion or count of equivalent paths. Where two fragments meet, a constant is per site, and is to be multiplied by both coverages. The adsorbate's atoms vibrate harmonically on a rigid slab, with imaginary modes and those under 50 cm⁻¹ raised to that, which understates the entropy of what is loosely bound. They leave out the layer's own vibrations and the entropy of its arrangements. The products apart have no energy here, so no rise to them is counted.", "°C": [200, 300, 400], "forward": {"rev-vdW-DF2_zero_point_change_to_the_top_eV": -0.07, "rev-vdW-DF2_prefactor_over_the_top_at_300_°C_per_s": "2.0e+12", "log10_rate_constant_per_s": {"rev-vdW-DF2": [-1.6, 0.9, 2.6], "r²SCAN+rVV10": [-2.8, -0.1, 1.8], "optB88-vdW": [-0.5, 1.8, 3.4], "RPBE": [-12.9, -8.4, -5.3], "range": [12.4, 10.2, 8.7], "range_without_RPBE": [2.3, 1.9, 1.6]}}, "from_the_gas": {"about": "Of an ideal gas that is trapped at every collision, and then either leaves or takes this step, on 15 sites a nm². It assumes a free way to where the path begins, which may be a ready hole in the layer, so the real chance may be orders of magnitude lower.", "collisions_per_site_and_s_at_10_Pa": [4900.0, 4500.0, 4100.0], "log10_chance_per_collision_if_the_way_in_is_free": {"rev-vdW-DF2": [-13.7, -12.2, -11.2], "r²SCAN+rVV10": [-12.7, -11.4, -10.4], "optB88-vdW": [-10.2, -9.4, -8.7], "RPBE": [-37.5, -31.8, -27.8], "range": [27.3, 22.4, 19.1], "range_without_RPBE": [3.5, 2.8, 2.5]}}}, "in_rev-vdW-DF2": {"apart": {"Ru(dmbd)(CO)3*": "O to 1 Al"}, "along_the_path": {"before": {"eV_against_the_top_on_the_structures_mesh": -0.65, "parting_Ru1–C11_Å": 2.25, "bonded": "Ru to 1 Al; O to 1 Al (×2)"}, "top": {"eV_against_the_top_on_the_structures_mesh": 0.0, "parting_Ru1–C11_Å": 2.99, "bonded": "Ru to 2 Al; O to 1 Al (×2)"}, "after": {"eV_against_the_top_on_the_structures_mesh": -0.36, "parting_Ru1–C11_Å": 4.38, "bonded": "Ru to 2 Al; C to 1 Al (×2); O to 1 Al (×2)"}}, "at_the_top": {"bonds_to_the_slab_Å": {"Ru1–Al(s)": [2.66, 2.67], "O19–Al(s)": [1.98], "O23–Al(s)": [1.96]}, "own_bonds_Å": {"C2–C5": 1.35, "C5–C6": 1.51, "C5–C10": 1.48, "C10–C11": 1.36, "C10–C14": 1.5, "Ru1–C18": 1.85, "C18–O19": 1.21, "Ru1–C20": 1.95, "C20–O21": 1.15, "Ru1–C22": 1.85, "C22–O23": 1.21}, "bader_charge_e": -1.56, "bader_charges_e": {"Ru1": -0.04, "C2": -0.05, "C5": -0.01, "C6": 0.03, "C10": -0.0, "C11": -0.07, "C14": 0.03, "C18": 0.61, "O19": -1.31, "C20": 0.9, "O21": -1.11, "C22": 0.59, "O23": -1.32}, "work_function_eV": {"the_layer_alone": 5.01, "with_it": 4.71}, "wavenumbers_cm-1": "70i 26 37 45 57 72 87 91 95 104 122 138 144 176 203 225 232 259 278 311 343 376 387 387 426 441 451 479 507 535 544 552 559 695 719 768 879 901 912 959 978 1003 1018 1031 1186 1291 1354 1361 1380 1394 1423 1425 1440 1450 1556 1610 1619 1663 1976 2934 2937 2981 2984 3036 3044 3051 3054 3136 3141", "to_the_nearest_spectators_Å": ["O23–H(l) 2.28", "O19–H(l) 2.35", "O23–H(l) 2.40"], "structure_Å": "Ru1 0.00 0.00 2.08; C2 -3.49 -2.35 4.79; H3 -4.57 -2.48 4.68; H4 -2.88 -3.26 4.77; C5 -2.95 -1.14 4.98; C6 -3.80 0.09 5.11; H7 -3.49 0.88 4.40; H8 -3.73 0.53 6.11; H9 -4.86 -0.14 4.92; C10 -1.49 -0.97 5.13; C11 -0.61 -1.74 4.43; H12 0.46 -1.72 4.66; H13 -0.97 -2.52 3.76; C14 -1.00 0.07 6.10; H15 0.09 0.03 6.22; H16 -1.47 -0.07 7.09; H17 -1.27 1.08 5.77; C18 -1.70 0.71 1.88; O19 -2.83 1.07 1.65; C20 0.92 1.05 3.44; O21 1.40 1.61 4.32; C22 0.85 -1.62 1.80; O23 1.26 -2.74 1.60; Al(s) 1.10 1.06 -0.11; Al(s) -0.91 -0.96 -0.23; Al(s) -3.09 1.18 -0.31; Al(s) 1.22 -3.12 -0.32; H(l) -0.40 -4.14 2.27; H(l) -4.58 2.47 2.38; H(l) 1.83 -5.02 2.08"}}, "notes": ["On the clean face, the reactants are still whole on both sides of the saddle, so it only changes how they're bound.", "In RPBE the reactant lies above the free molecule at this structure, so barriers and rates from that state mean little there."], "run_times": ["a search for a fragment's layers with the learned potential PET-MAD (214 atoms): 13,337 s on 16 vCPUs (Intel Xeon).", "anneals by molecular dynamics, and relaxations with a learned potential, and not DFT (166 atoms): 128 s on one shared H100.", "relaxations with a learned potential, and not DFT (166 atoms): 1 s on one shared H100.", "rev-vdW-DF2 relaxation of a slab in our DFT code, 4 runs (166 atoms): 156 to 810 s each on 16 vCPUs (AMD EPYC, Intel Xeon).", "rev-vdW-DF2 single point on a slab in our DFT code, with a search for lower electronic states, 4 runs (166 to 189 atoms): 47 to 667 s each on 16 vCPUs (AMD EPYC, Intel Xeon).", "a search for a fragment's poses with the learned potential PET-MAD (149 atoms): 1,416 s on 16 vCPUs (AMD EPYC).", "a search for a step's saddles with the learned potential PET-MAD, 2 runs (149 to 189 atoms): 6,401 to 7,654 s each on 16 vCPUs (AMD EPYC, Intel Xeon).", "a search for a fragment's poses among spectators with the learned potential PET-MAD (189 atoms): 1,583 s on 16 vCPUs (AMD EPYC).", "rev-vdW-DF2 search for a saddle and its ends in our DFT code, with the learned potential PET-MAD choosing the steps (189 atoms): 3,843 s on 16 vCPUs (AMD EPYC).", "r²SCAN+rVV10 single point on a slab in our DFT code, with a search for lower electronic states, 2 runs (166 to 189 atoms): 341 to 445 s each on 16 vCPUs (AMD EPYC, Intel Xeon).", "optB88-vdW single point on a slab in our DFT code, with a search for lower electronic states, 2 runs (166 to 189 atoms): 135 to 232 s each on 16 vCPUs (Intel Xeon).", "RPBE single point on a slab in our DFT code, with a search for lower electronic states, 2 runs (166 to 189 atoms): 83 to 164 s each on 16 vCPUs (AMD EPYC, Intel Xeon).", "rev-vdW-DF2 force constants of an adsorbate by finite differences in our DFT code, 4 runs (189 atoms): 1,204 to 4,701 s each on 16 vCPUs (AMD EPYC, Intel Xeon)."]}